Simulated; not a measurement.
{"material": "amorphous Sb₁₄Se₆₄Te₁₃S₉", "family": "infrared chalcogenide glasses", "design": {"base": "Se", "second": "S", "second_percent": 9, "third": "Te", "third_percent": 13, "fourth": "Sb", "fourth_percent": 14}, "nominal_atomic_percent": {"S": 9.0, "Sb": 14.0, "Se": 64.0, "Te": 13.0}, "method": "One cell of this glass. A learned potential (a NEP) made a melt of about 100 atoms at 1400 K. The DFT code then cooled it on r²SCAN+rVV10's own forces, from 1200 to 300 K at 14 K/ps under 0.3 GPa, at Γ, with large-core PAW datasets, a cutoff of 300 eV, a smearing of 0.15 eV, steps of 7 fs and a loose convergence of the electrons. It then relaxed the atoms and the volume at 0 K, with its usual datasets. One cell's values scatter about the glass's. The load was chosen to bring six trial glasses near their measured densities when a learned potential cooled them. So fast a quench leaves more disorder than a real glass has, and the composition may really crystallise or unmix. The DFT code calculated the cells in r²SCAN+rVV10 at Γ, without spin. A cell counts as relaxed if no force is over 0.15 eV/Å. A learned potential proposes how the ions follow a strain or a field, and directions in which it slides are pinned. That can leave one cell's modulus a fifth too high. The moduli are Voigt's averages, an upper bound. Neighbours are counted within 0.4 Å of the sum of their covalent radii but not across four-membered rings, and their means are over the atoms. The mean bond length averages each kind of bond's median. The formation energy is from the elements' crystals, in the same build and at the same cutoff but on their own k-meshes, with no correction. The electrons' responses are plain r²SCAN's. ε∞ and the Born charges are by perturbation theory, on a shifted 2×2×2 mesh. The spectrum is the DFT code's, of independent electrons on a 2×2×2 mesh, with the empty bands raised by HSE06's shift. Tauc's line is fitted where α is 100,000 to 400,000 per cm. The index is at 1550 nm, from that spectrum alone. The index leaves out the defects' absorption, below the Tauc gap or under 0.25 eV in r²SCAN. From that cut up to the foot of the range of Tauc's fit, or to 0.2 eV above the cut if that is higher, ε₂ is capped by a curve of Tauc's form, (1 − cut/E)², which is scaled to meet the spectrum there, so that ε₂ falls to zero with no step. That shape is a choice. The cut, and the share of ε₂ that the cap keeps, are the whole glass's. A nearly gapless cell's index can be a fifth from the others'. In plain r²SCAN this cell's gap is 0.79 eV at Γ, but 0.71 eV on the spectrum's mesh, so a gap at Γ overstates its band gap.", "check_against_measurements": "None of these values has been checked against measurements.", "atoms_in_the_cell": {"S": 9, "Sb": 14, "Se": 64, "Te": 13}, "density_g_per_cm3": 4.525, "youngs_modulus_gpa": null, "mean_coordination": 2.18, "mean_bond_length_angstrom": 2.495, "formation_energy_ev_per_atom": 0.0, "static_dielectric_constant": 12.548, "refractive_index": 2.917, "tauc_gap_ev": 1.342, "bulk_modulus_gpa": null, "shear_modulus_gpa": null, "electronic_dielectric_constant": 8.603, "hse06_gap_between_levels_at_gamma_ev": 1.212, "failures": [], "structure_relaxed_by_dft": {"cubic_cell_side_angstrom": 14.728, "positions_angstrom": {"S": [[0.436, 8.364, 14.316], [13.744, 9.969, 6.356], [5.024, 14.667, 13.67], [1.477, 0.245, 9.75], [7.298, 5.737, 8.504], [0.028, 4.711, 0.076], [5.224, 11.287, 12.278], [4.184, 8.386, 14.194], [8.962, 10.385, 11.535]], "Sb": [[12.848, 4.31, 13.235], [1.423, 2.82, 0.891], [14.542, 14.15, 8.161], [2.256, 6.927, 13.556], [2.13, 10.312, 5.35], [3.041, 1.673, 8.475], [12.195, 12.661, 1.889], [13.585, 8.837, 12.415], [12.457, 8.277, 7.713], [8.706, 4.794, 13.059], [3.153, 10.448, 13.351], [13.312, 3.75, 9.236], [12.092, 0.441, 10.951], [1.54, 0.1, 4.456]], "Se": [[6.157, 4.392, 9.78], [7.716, 4.589, 3.851], [7.852, 9.063, 4.047], [4.029, 1.832, 11.092], [4.424, 10.189, 4.161], [12.577, 1.344, 8.421], [6.162, 13.255, 0.113], [11.457, 10.527, 3.209], [9.695, 11.658, 5.915], [7.239, 14.481, 5.679], [11.43, 12.794, 7.036], [11.936, 9.843, 9.805], [7.874, 11.439, 9.922], [9.38, 3.605, 2.491], [11.089, 11.864, 14.288], [1.791, 7.727, 4.721], [5.723, 6.909, 7.383], [3.523, 13.186, 5.298], [0.497, 10.365, 11.09], [6.684, 8.999, 7.263], [2.822, 9.68, 7.772], [5.645, 3.825, 0.12], [7.16, 8.675, 1.827], [9.81, 14.08, 10.323], [14.725, 1.994, 12.176], [10.265, 9.698, 14.555], [14.251, 11.649, 0.596], [4.132, 13.322, 7.574], [7.685, 12.464, 6.804], [4.535, 2.055, 5.025], [13.352, 13.017, 10.435], [0.897, 3.253, 3.428], [2.237, 4.166, 8.799], [4.539, 4.323, 5.716], [6.764, 13.952, 3.484], [2.441, 9.036, 11.189], [1.255, 11.539, 2.214], [0.873, 1.447, 6.504], [11.909, 5.926, 0.412], [5.016, 5.648, 1.525], [10.853, 3.484, 10.163], [12.023, 4.908, 7.326], [14.06, 6.673, 10.911], [2.665, 5.655, 1.244], [14.142, 13.131, 4.385], [13.745, 5.907, 5.993], [10.884, 0.578, 14.05], [4.604, 11.705, 1.113], [14.445, 0.819, 1.109], [12.843, 5.75, 3.813], [8.929, 14.255, 2.39], [9.971, 8.698, 10.586], [8.947, 5.827, 5.401], [6.134, 2.121, 1.682], [12.318, 14.271, 5.427], [9.613, 6.459, 0.114], [8.036, 10.362, 0.502], [2.396, 4.798, 6.514], [9.757, 7.687, 4.227], [14.722, 7.488, 8.827], [4.044, 1.81, 2.731], [11.262, 2.86, 14.684], [10.511, 5.545, 11.282], [2.895, 13.195, 1.837]], "Te": [[13.093, 3.276, 3.37], [5.007, 5.93, 11.513], [10.045, 1.402, 3.62], [7.246, 7.13, 12.558], [5.814, 10.037, 9.481], [2.31, 11.97, 8.758], [0.093, 14.527, 13.524], [8.339, 0.621, 13.814], [2.304, 3.296, 12.232], [3.425, 8.213, 2.781], [8.176, 1.102, 11.097], [13.54, 9.298, 4.037], [4.247, 13.392, 11.616]]}}, "notes_on_the_results": {"why_null": "Values of youngs_modulus_gpa, bulk_modulus_gpa and shear_modulus_gpa that aren't known to be sound are left out."}, "run_times": ["melt and quench on a learned NEP in LAMMPS, and an anneal on PET-MAD-S 1.6, of which only 4 hot melts are used here, 6 runs (100 atoms): 1,184 to 1,299 s each on 4 vCPUs (AMD EPYC).", "r²SCAN+rVV10 dynamics in the DFT code, for one of a quench's four stages, 16 runs (100 atoms): 268 to 467 s each on one H100.", "r²SCAN+rVV10 relaxation, 4 runs (100 atoms): 133 to 267 s each on 8 vCPUs (AMD EPYC).", "r²SCAN optical spectrum and HSE06 levels in the DFT code, 4 runs (100 atoms): 145 to 491 s each on 16 vCPUs (AMD EPYC, Intel Xeon).", "r²SCAN+rVV10 elastic constants in the DFT code, with the ions' moves proposed by the learned potential PET-MAD-S 1.6, 4 runs (100 atoms): 206 to 735 s each on 16 vCPUs (Intel Xeon).", "r²SCAN response to a field in the DFT code, 4 runs (100 atoms): 23 to 25 s each on one H100.", "r²SCAN+rVV10 force constants in the DFT code, along moves proposed by the learned potential PET-MAD-S 1.6, 4 runs (100 atoms): 151 to 232 s each on 16 vCPUs (AMD EPYC, Intel Xeon)."]}